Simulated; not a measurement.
{"formula": "CsNa2BSeS2", "space_group": "Pmmn", "property": "band gap", "method": {"name": "HSE06, without phonons or spin–orbit coupling, but for the values that name the coupling", "program": "dft", "known_error": "In our tests on 150 semiconductors to which it gave 1 to 4 eV, HSE06 missed the measured gap by 0.3 eV on average, and was up to about 1 eV too narrow in ionic ones."}, "notes": ["HSE06's band edges were sought on its k-mesh, at points where the ground state's bands lie at or near their edges, and where its own levels pointed to a narrower gap. So a place that symmetry doesn't fix is usually taken from those bands, and is only rough.", "Coordinates of k are in the reciprocal axes of the conventional cell."], "values": {"band_gap_eV": 3.22, "gap_type": "indirect", "valence_top_at": "zone-boundary point k = (0, 0, 0.5)", "conduction_bottom_at": "near k = (0, 0.13, 0)", "least_direct_gap_eV": 3.34, "least_direct_gap_at": "zone-boundary point k = (0, 0, 0.5)", "band_gap_with_spin_orbit_eV": 3.21}, "structure": {"origin_choice": 2, "cell": {"a": 7.079, "b": 7.357, "c": 6.903}, "sites": [["Cs", "2a", 0.25, 0.25, 0.1133], ["Na", "4e", 0.25, 0.5218, 0.6284], ["B", "2b", 0.25, 0.75, 0.2468], ["Se", "2b", 0.25, 0.75, 0.9622], ["S", "4f", 0.5277, 0.25, 0.6192]], "relaxed_in": "r²SCAN+rVV10", "starting_structure": "a calculated one from the Open Quantum Materials Database"}, "ground_state": {"method": "r²SCAN+rVV10", "program": "dft", "energy_above_hull_meV_per_atom": 8, "band_gap_eV": 2.58, "magnetic_order": "none"}, "notes_on_the_results": {"notes": ["The gap with spin–orbit coupling is HSE06's, less the 0.01 eV that the coupling takes from the gap in r²SCAN on this structure."]}, "run_times": {"this_property": ["HSE06 single point with band energies (14 atoms, 36 k-points, bands at 7 k-points): 24 s on 16 vCPUs (Intel Xeon).", "r²SCAN single point, 2 runs (14 atoms): 8 s (36 k-points) and 16 s (120 k-points) on 4 vCPUs (Intel Xeon).", "r²SCAN single point with band energies, 2 runs (14 atoms, 36 k-points): 7 s (bands at 43 k-points) and 8 s (bands at 66 k-points) on 16 vCPUs (Intel Xeon).", "r²SCAN single point with band energies (14 atoms, 36 k-points, bands at 36 k-points): 14 s on 4 vCPUs (Intel Xeon).", "r²SCAN+SOC single point with band energies (14 atoms, 36 k-points, with a search for the band edges over many further k-points): 13 s on 16 vCPUs (Intel Xeon).", "Together these used 16 vCPU-minutes.", "Of these, the runs added for a study of the band edges with spin–orbit coupling (methods run: r²SCAN, r²SCAN+SOC) used 10 vCPU-minutes.", "A calculation may also rest on runs that weren't added for it."]}}